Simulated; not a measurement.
{"subject": "Diffusion of Si along the Σ5 (210)[001] symmetric tilt boundary of Ag (fcc)", "series": ["Solutes and the host's own atoms diffusing along the Σ5 (210)[001] symmetric tilt boundary of Ag (fcc), in which the moving element changes", "Diffusion of Si along grain boundaries of Ag (fcc), in which the boundary changes", "Diffusion of Si along the Σ5 (210)[001] symmetric tilt boundary of metals, in which the host changes"], "method": "Plane-wave PAW r²SCAN, at a cutoff of 420 eV, with no spin–orbit coupling, zero-point energy, tunnelling or entropy. The periodic cell has 116 sites and one defect, 8.2 Å from its images. Its size is fixed, as are the atoms at its second boundary, 13.6 Å away. The perfect crystal's cell has 108 sites, and meshes that are about as dense. A learned potential proposed the defect's forms and the hops between them, some of several atoms at once, within about 4.5 Å of the boundary. An optimiser of ours then relaxed on r²SCAN's forces the forms that might be lowest, and the forms and saddles of the lowest routes, aiming at 0.03 eV/Å, on 5 k-points and with a Gaussian smearing of 0.25 eV. Those runs had no spin. It passed by those of the host's hops that the potential, corrected by the case's DFT results, put about 0.3 eV or more under their route's top. For some lesser hop it found only a path that stays under the route's top, and no saddle. Hops in which atoms pass from site to site in a ring round the cell were left out. Each relaxed hop was traced from end to end, in steps that move no atom by more than about 1 Å, so a short one may have no points but its ends and its top. No frequencies were calculated. Each energy is a single point on 27 k-points, with a search for lower electronic states, extrapolated from a smearing of 0.15 eV. There the program solves a few k-points and interpolates to the rest, and the search's trials take a coarser mesh. The other methods are such single points on r²SCAN's deciding structures, on 27 k-points, scaled to their own volume of Ag: PBEsol (330 eV, lengths × 0.9869) and RPBE (330 eV, lengths × 1.0255). Lengths, charges and moments are r²SCAN's. A route is a chain of hops that carries Si on without end, at least partly along the named direction, and its migration barrier is its highest point over that defect's lowest form. A guest and its vacancy or extra atom travel together, within about half the cell's width, so routes on which they part are left out. Each activation energy counts from the lowest state in its own cell, so where the boundary binds the mover it can have a higher one than the crystal and still carry more. An activation energy adds the cost of forming that defect from the lowest state of Si in the same cell, with the host's atoms taken from or given to the perfect crystal.", "known_errors": "In random cases without a gap, a second search, twice as hard and on another potential, changed the easiest direction's value by 0.03 eV on average (2% of the mean value), and by over 0.1 eV in 4 of 32, and the other direction's by 0.02 eV on average (1% of the mean value), and by over 0.1 eV in 3 of 32. In tests, mostly of metals' grain boundaries, a new search in a cell of about twice the area changed the easiest direction's value by 0.15 eV on average (8% of the mean value), and by over 0.1 eV in 7 of 12, and the other direction's by 0.13 eV on average (6% of the mean value), and by over 0.1 eV in 3 of 11. One ordered boundary or interface at 0 K isn't a real one, which is more disordered and has many routes.", "lab_check": "This sort missed its lab check, of activation energies in metals. Differences between guests in one metal were off by 0.41 eV, or 148% of their measured size. Differences between metals' self-diffusion were off by 0.50 eV, or 54% of their measured size. Most guests' measurements are of the triple product, which includes segregation, and were compared with the route's top over the guest in the perfect crystal. The median of three of our higher-energy boundaries stood for a polycrystal. Each was taken in its easiest direction, though a real polycrystal needs the harder ones too.", "clean_boundary": {"method": "r²SCAN", "crystal": "fcc", "sigma": 5, "disorientation_deg": 36.87, "energy_J_m2": 0.581, "excess_volume_A": 0.32, "work_of_separation_J_m2": 1.65, "roomiest_hole_radius_A": 2.2, "roomiest_hole_radius_in_the_bulk_A": 2.05, "repeat_in_coincidence_cells": 4, "found_by": "A search of 2,314 trials on interatomic potentials, ranked by the learned PET-MAD, varied the grains' slide, the boundary's number of atoms and its repeat, at the crystal's composition. r²SCAN relaxed the lowest candidates, and this is the lowest of those that ended soundly, or the simplest that ties with it. Another form lies within 3% of its energy."}, "doubts": ["Some of these results are doubtful; see the notes after them."], "in_the_perfect_crystal": [{"defect": "Si on a site", "searched": {"PET-MAD": {"starts": 5, "forms": 1}, "r²SCAN": {"forms": 1}}, "forms": [{"form": "A", "Si": {"neighbours_A": {"Ag": [2.87, 2.87, 2.87, 2.87, 2.87, 2.87, 2.87, 2.88, 2.88, 2.88, 2.88, 2.88]}, "next_atom_beyond_those_A": 4.12, "Voronoi_volume_A3": 16.8, "from_the_nearest_Ag_site_A": 0.0, "Bader_charge_e": -0.01}, "over_the_lowest_form_eV": {"r²SCAN": 0.0}}], "lowest_form_over_the_lowest_state_of_Si_here_eV": {"r²SCAN": 0.0, "PBEsol": 0.0, "RPBE": 0.0}}, {"defect": "Si in place of Ag, with one Ag vacancy", "searched": {"PET-MAD": {"starts": 20, "forms": 5, "paths": 9}, "r²SCAN": {"forms": 3, "paths": 2}}, "forms": [{"form": "A", "Si": {"neighbours_A": {"Ag": [2.81, 2.81, 2.82, 2.82, 2.83, 2.86, 2.86, 2.87, 2.87, 2.88, 2.88]}, "next_atom_beyond_those_A": 4.1, "Voronoi_volume_A3": 17.4, "from_the_nearest_Ag_site_A": 0.02, "Bader_charge_e": -0.0}, "emptiest_Ag_site_before_it_was_emptied": {"neighbours_A": {"Ag": [2.9, 2.9, 2.9, 2.9, 2.9, 2.9, 2.9, 2.9, 2.9, 2.9, 2.9, 2.9]}, "next_atom_beyond_those_A": 4.11, "Voronoi_volume_A3": 17.3}, "nearest_atom_to_that_site_now_A": 2.8, "Si_to_that_A": 2.92, "over_the_lowest_form_eV": {"r²SCAN": 0.0}}, {"form": "B", "Si": {"neighbours_A": {"Ag": [2.82, 2.82, 2.82, 2.84, 2.86, 2.86, 2.88, 2.88, 2.91, 2.91, 2.92, 2.93]}, "next_atom_beyond_those_A": 4.12, "Voronoi_volume_A3": 16.7, "from_the_nearest_Ag_site_A": 0.08, "Bader_charge_e": -0.01}, "emptiest_Ag_site_before_it_was_emptied": {"neighbours_A": {"Ag": [2.9, 2.9, 2.9, 2.9, 2.9, 2.9, 2.9, 2.9, 2.9, 2.9, 2.9, 2.9]}, "next_atom_beyond_those_A": 4.11, "Voronoi_volume_A3": 17.3}, "nearest_atom_to_that_site_now_A": 2.86, "Si_to_that_A": 4.03, "over_the_lowest_form_eV": {"r²SCAN": 0.05}}, {"form": "C", "Si": {"neighbours_A": {"Ag": [2.85, 2.86, 2.87, 2.87, 2.87, 2.87, 2.88, 2.88, 2.88, 2.88, 2.88, 2.89]}, "next_atom_beyond_those_A": 4.1, "Voronoi_volume_A3": 16.8, "from_the_nearest_Ag_site_A": 0.02, "Bader_charge_e": -0.01}, "emptiest_Ag_site_before_it_was_emptied": {"neighbours_A": {"Ag": [2.9, 2.9, 2.9, 2.9, 2.9, 2.9, 2.9, 2.9, 2.9, 2.9, 2.9, 2.9]}, "next_atom_beyond_those_A": 4.11, "Voronoi_volume_A3": 17.3}, "nearest_atom_to_that_site_now_A": 2.84, "Si_to_that_A": 6.48, "over_the_lowest_form_eV": {"r²SCAN": 0.1}}], "lowest_form_over_the_lowest_state_of_Si_here_eV": {"r²SCAN": 0.74, "PBEsol": 0.9, "RPBE": 0.59}, "main_hops": [{"hop": 1, "between_forms": ["A", "A"], "atoms_that_move_A": [["Ag", 2.7]], "Ag_at_the_top": {"neighbours_A": {"Si": [2.53], "Ag": [2.68, 2.71, 2.77, 2.98, 2.98]}, "next_atom_beyond_those_A": 3.3, "Voronoi_volume_A3": 21.5, "Bader_charge_e": -0.01}, "top_over_its_two_ends_eV": {"r²SCAN": [0.38, 0.38]}, "top_over_the_lowest_form_eV": {"r²SCAN": 0.38}}, {"hop": 2, "between_forms": ["A", "A"], "atoms_that_move_A": [["Si", 2.94]], "Si_at_the_top": {"neighbours_A": {"Ag": [2.53, 2.53, 2.53, 2.53]}, "next_atom_beyond_those_A": 3.16, "Voronoi_volume_A3": 20.6, "Bader_charge_e": 0.21}, "top_over_its_two_ends_eV": {"r²SCAN": [0.42, 0.42]}, "top_over_the_lowest_form_eV": {"r²SCAN": 0.42}}], "lowest_route_in_any_direction": {"hops_in_a_repeat": 4, "repeat_A": 2.9, "highest_hop": 2, "migration_barrier_eV": {"r²SCAN": 0.42, "PBEsol": 0.47, "RPBE": 0.38}}}, {"defect": "Si as an interstitial, or on a site beside an interstitial Ag atom", "searched": {"PET-MAD": {"starts": 42, "forms": 2, "paths": 52}, "r²SCAN": {"forms": 1, "paths": 1, "further_tops_looked_at": 11}}, "forms": [{"form": "A", "Si": {"neighbours_A": {"Ag": [2.33, 2.39, 2.39, 2.39, 2.4, 2.5]}, "next_atom_beyond_those_A": 3.31, "Voronoi_volume_A3": 13.5, "from_the_nearest_Ag_site_A": 1.72, "Bader_charge_e": 0.58}, "over_the_lowest_form_eV": {"r²SCAN": 0.0}}], "lowest_form_over_the_lowest_state_of_Si_here_eV": {"r²SCAN": 1.54, "PBEsol": 1.82, "RPBE": 1.19}, "main_hops": [{"hop": 1, "between_forms": ["A", "A"], "atoms_that_move_A": [["Si", 2.95]], "Si_at_the_top": {"neighbours_A": {"Ag": [2.26, 2.26, 2.56, 2.56, 2.56, 2.56]}, "next_atom_beyond_those_A": 3.2, "Voronoi_volume_A3": 14.0, "Bader_charge_e": 0.57}, "top_over_its_two_ends_eV": {"r²SCAN": [0.48, 0.48]}, "top_over_the_lowest_form_eV": {"r²SCAN": 0.48}}], "lowest_route_in_any_direction": {"hops_in_a_repeat": 2, "repeat_A": 2.9, "highest_hop": 1, "migration_barrier_eV": {"r²SCAN": 0.48, "PBEsol": 0.55, "RPBE": 0.43}}}], "at_the_boundary": [{"defect": "Si on a site", "searched": {"PET-MAD": {"starts": 35, "forms": 19}, "r²SCAN": {"forms": 3}}, "forms": [{"form": "A", "Si": {"height_A": 0.74, "neighbours_A": {"Ag": [2.57, 2.61, 2.63, 2.63, 2.65, 2.68, 2.68, 2.76, 2.77, 3.06]}, "next_atom_beyond_those_A": 3.78, "Voronoi_volume_A3": 14.8, "from_the_nearest_Ag_site_A": 0.25, "Bader_charge_e": 0.14}, "over_the_lowest_form_eV": {"r²SCAN": 0.0}}, {"form": "B", "Si": {"height_A": 0.09, "neighbours_A": {"Ag": [2.54, 2.57, 2.63, 2.66, 2.68, 2.7, 2.77, 2.81]}, "next_atom_beyond_those_A": 3.26, "Voronoi_volume_A3": 16.4, "from_the_nearest_Ag_site_A": 0.54, "Bader_charge_e": 0.14}, "over_the_lowest_form_eV": {"r²SCAN": 0.11}}], "lowest_form_over_the_lowest_state_of_Si_here_eV": {"r²SCAN": 0.0, "PBEsol": 0.04, "RPBE": 0.03}}, {"defect": "Si in place of Ag, with one Ag vacancy", "searched": {"PET-MAD": {"starts": 292, "forms": 341, "paths": 836}, "r²SCAN": {"forms": 29, "paths": 25, "further_tops_looked_at": 31}}, "forms": [{"form": "A", "Si": {"height_A": 3.79, "neighbours_A": {"Ag": [2.5, 2.52, 2.57, 2.57, 2.63, 2.64, 2.67, 2.95, 2.95, 3.25]}, "next_atom_beyond_those_A": 3.68, "Voronoi_volume_A3": 14.8, "from_the_nearest_Ag_site_A": 0.84, "Bader_charge_e": 0.21}, "emptiest_Ag_site_before_it_was_emptied": {"height_A": 0.43, "neighbours_A": {"Ag": [2.7, 2.72, 2.78, 2.81, 2.84, 2.85, 2.86, 2.93, 3.01, 3.25, 3.34]}, "next_atom_beyond_those_A": 3.92, "Voronoi_volume_A3": 18.0}, "nearest_atom_to_that_site_now_A": 1.57, "Si_to_that_A": 5.96, "host_atoms_well_off_their_sites": 8, "over_the_lowest_form_eV": {"r²SCAN": 0.0}}, {"form": "B", "Si": {"height_A": 0.84, "neighbours_A": {"Ag": [2.5, 2.53, 2.57, 2.57, 2.64, 2.64, 2.67, 2.95, 2.96, 3.25]}, "next_atom_beyond_those_A": 3.69, "Voronoi_volume_A3": 14.8, "from_the_nearest_Ag_site_A": 0.73, "Bader_charge_e": 0.2}, "emptiest_Ag_site_before_it_was_emptied": {"height_A": 0.56, "neighbours_A": {"Ag": [2.69, 2.73, 2.78, 2.78, 2.79, 2.79, 2.82, 2.86, 2.93, 2.93]}, "next_atom_beyond_those_A": 3.7, "Voronoi_volume_A3": 16.9}, "nearest_atom_to_that_site_now_A": 2.1, "Si_to_that_A": 4.71, "host_atoms_well_off_their_sites": 1, "over_the_lowest_form_eV": {"r²SCAN": 0.04}}, {"form": "C", "Si": {"height_A": 0.57, "neighbours_A": {"Ag": [2.58, 2.58, 2.61, 2.64, 2.67, 2.67, 2.75, 2.76]}, "next_atom_beyond_those_A": 3.66, "Voronoi_volume_A3": 16.9, "from_the_nearest_Ag_site_A": 1.8, "Bader_charge_e": 0.16}, "emptiest_Ag_site_before_it_was_emptied": {"height_A": 0.44, "neighbours_A": {"Ag": [2.7, 2.72, 2.78, 2.81, 2.85, 2.85, 2.85, 2.94, 3.01, 3.22, 3.32]}, "next_atom_beyond_those_A": 3.94, "Voronoi_volume_A3": 18.0}, "nearest_atom_to_that_site_now_A": 1.83, "Si_to_that_A": 1.83, "over_the_lowest_form_eV": {"r²SCAN": 0.28}}, {"form": "D", "Si": {"height_A": 0.22, "neighbours_A": {"Ag": [2.53, 2.55, 2.61, 2.66, 2.71, 2.77, 2.86, 2.88, 3.07]}, "next_atom_beyond_those_A": 3.59, "Voronoi_volume_A3": 16.4, "from_the_nearest_Ag_site_A": 0.43, "Bader_charge_e": 0.13}, "emptiest_Ag_site_before_it_was_emptied": {"height_A": 0.56, "neighbours_A": {"Ag": [2.69, 2.73, 2.78, 2.78, 2.79, 2.79, 2.82, 2.86, 2.93, 2.93]}, "next_atom_beyond_those_A": 3.7, "Voronoi_volume_A3": 16.9}, "nearest_atom_to_that_site_now_A": 2.01, "Si_to_that_A": 5.46, "over_the_lowest_form_eV": {"r²SCAN": 0.37}}, {"form": "E", "Si": {"height_A": 0.0, "neighbours_A": {"Ag": [2.53, 2.55, 2.62, 2.65, 2.7, 2.72, 2.74, 2.81]}, "next_atom_beyond_those_A": 3.44, "Voronoi_volume_A3": 16.4, "from_the_nearest_Ag_site_A": 0.65, "Bader_charge_e": 0.16}, "emptiest_Ag_site_before_it_was_emptied": {"height_A": 0.56, "neighbours_A": {"Ag": [2.69, 2.73, 2.78, 2.78, 2.79, 2.79, 2.82, 2.86, 2.93, 2.93]}, "next_atom_beyond_those_A": 3.7, "Voronoi_volume_A3": 16.9}, "nearest_atom_to_that_site_now_A": 2.01, "Si_to_that_A": 5.4, "host_atoms_well_off_their_sites": 1, "over_the_lowest_form_eV": {"r²SCAN": 0.52}}, {"form": "F", "Si": {"height_A": 0.01, "neighbours_A": {"Ag": [2.53, 2.54, 2.63, 2.65, 2.72, 2.72, 2.72, 2.79]}, "next_atom_beyond_those_A": 3.43, "Voronoi_volume_A3": 16.3, "from_the_nearest_Ag_site_A": 0.68, "Bader_charge_e": 0.16}, "emptiest_Ag_site_before_it_was_emptied": {"height_A": 0.44, "neighbours_A": {"Ag": [2.7, 2.72, 2.78, 2.81, 2.85, 2.85, 2.85, 2.94, 3.01, 3.22, 3.32]}, "next_atom_beyond_those_A": 3.94, "Voronoi_volume_A3": 18.0}, "nearest_atom_to_that_site_now_A": 2.22, "Si_to_that_A": 5.08, "over_the_lowest_form_eV": {"r²SCAN": 0.53}}, {"form": "G", "Si": {"height_A": 1.35, "neighbours_A": {"Ag": [2.62, 2.63, 2.64, 2.72, 2.73, 2.74, 2.87, 2.88, 3.05, 3.07, 3.3]}, "next_atom_beyond_those_A": 3.84, "Voronoi_volume_A3": 16.5, "from_the_nearest_Ag_site_A": 0.1, "Bader_charge_e": 0.09}, "emptiest_Ag_site_before_it_was_emptied": {"height_A": 0.56, "neighbours_A": {"Ag": [2.69, 2.73, 2.78, 2.78, 2.79, 2.79, 2.82, 2.86, 2.93, 2.93]}, "next_atom_beyond_those_A": 3.7, "Voronoi_volume_A3": 16.9}, "nearest_atom_to_that_site_now_A": 2.01, "Si_to_that_A": 3.78, "host_atoms_well_off_their_sites": 1, "over_the_lowest_form_eV": {"r²SCAN": 0.56}}, {"form": "H", "Si": {"height_A": 0.13, "neighbours_A": {"Ag": [2.54, 2.56, 2.62, 2.65, 2.7, 2.72, 2.75, 2.87, 3.18]}, "next_atom_beyond_those_A": 3.58, "Voronoi_volume_A3": 16.4, "from_the_nearest_Ag_site_A": 0.48, "Bader_charge_e": 0.13}, "emptiest_Ag_site_before_it_was_emptied": {"height_A": 1.29, "neighbours_A": {"Ag": [2.69, 2.73, 2.84, 2.87, 2.91, 2.91, 2.91, 2.92, 3.25, 3.25, 3.32, 3.34]}, "next_atom_beyond_those_A": 3.98, "Voronoi_volume_A3": 18.8}, "nearest_atom_to_that_site_now_A": 2.31, "Si_to_that_A": 4.13, "over_the_lowest_form_eV": {"r²SCAN": 0.59}}, {"form": "I", "Si": {"height_A": 1.48, "neighbours_A": {"Ag": [2.57, 2.63, 2.73, 2.73, 2.75, 2.76, 2.79, 2.86, 3.11, 3.31]}, "next_atom_beyond_those_A": 3.97, "Voronoi_volume_A3": 17.2, "from_the_nearest_Ag_site_A": 0.24, "Bader_charge_e": 0.1}, "emptiest_Ag_site_before_it_was_emptied": {"height_A": 0.56, "neighbours_A": {"Ag": [2.69, 2.73, 2.78, 2.78, 2.79, 2.79, 2.82, 2.86, 2.93, 2.93]}, "next_atom_beyond_those_A": 3.7, "Voronoi_volume_A3": 16.9}, "nearest_atom_to_that_site_now_A": 1.9, "Si_to_that_A": 3.06, "host_atoms_well_off_their_sites": 1, "over_the_lowest_form_eV": {"r²SCAN": 0.6}}, {"form": "J", "Si": {"height_A": 0.23, "neighbours_A": {"Ag": [2.58, 2.6, 2.66, 2.67, 2.67, 2.71, 2.78]}, "next_atom_beyond_those_A": 3.16, "Voronoi_volume_A3": 18.0, "from_the_nearest_Ag_site_A": 1.29, "Bader_charge_e": 0.14}, "emptiest_Ag_site_before_it_was_emptied": {"height_A": 0.43, "neighbours_A": {"Ag": [2.7, 2.72, 2.78, 2.81, 2.84, 2.85, 2.86, 2.93, 3.01, 3.25, 3.34]}, "next_atom_beyond_those_A": 3.92, "Voronoi_volume_A3": 18.0}, "nearest_atom_to_that_site_now_A": 1.97, "Si_to_that_A": 1.97, "host_atoms_well_off_their_sites": 2, "over_the_lowest_form_eV": {"r²SCAN": 0.8}}], "lowest_form_over_the_lowest_state_of_Si_here_eV": {"r²SCAN": 0.03, "PBEsol": 0.0, "RPBE": 0.0}, "main_hops": [{"hop": 1, "between_forms": ["one that isn't listed", "one that isn't listed"], "atoms_that_move_A": [["Ag", 2.63]], "Ag_at_the_top": {"height_A": 0.53, "neighbours_A": {"Si": [2.6], "Ag": [2.69, 2.75, 2.76, 2.86, 2.99, 3.07]}, "next_atom_beyond_those_A": 3.33, "Voronoi_volume_A3": 20.8, "Bader_charge_e": -0.02}, "top_over_the_lowest_form_eV": {"r²SCAN": 0.68}}, {"hop": 2, "between_forms": ["D", "H"], "atoms_that_move_A": [["Ag", 2.03]], "Ag_at_the_top": {"height_A": 0.02, "neighbours_A": {"Ag": [2.74, 2.77, 2.78, 2.8, 2.84, 3.04, 3.33, 3.34]}, "next_atom_beyond_those_A": 3.47, "Voronoi_volume_A3": 21.6, "Bader_charge_e": 0.03}, "top_over_its_two_ends_eV": {"r²SCAN": [0.31, 0.09]}, "top_over_the_lowest_form_eV": {"r²SCAN": 0.68}}, {"hop": 3, "between_forms": ["F", "C"], "atoms_that_move_A": [["Ag", 2.53], ["Ag", 2.32], ["Si", 1.22]], "Si_at_the_top": {"height_A": 0.45, "neighbours_A": {"Ag": [2.54, 2.55, 2.56, 2.63, 2.68, 2.83, 2.97, 2.99, 3.01]}, "next_atom_beyond_those_A": 3.42, "Voronoi_volume_A3": 16.6, "Bader_charge_e": 0.14}, "top_over_its_two_ends_eV": {"r²SCAN": [0.16, 0.41]}, "top_over_the_lowest_form_eV": {"r²SCAN": 0.69}}, {"hop": 4, "between_forms": ["one that isn't listed", "one that isn't listed"], "atoms_that_move_A": [["Ag", 2.51], ["Ag", 2.17]], "Ag_at_the_top": {"height_A": 0.3, "neighbours_A": {"Si": [2.54], "Ag": [2.66, 2.73, 2.79, 2.89, 3.09]}, "next_atom_beyond_those_A": 3.31, "Voronoi_volume_A3": 21.3, "Bader_charge_e": -0.0}, "top_over_the_lowest_form_eV": {"r²SCAN": 0.7}}, {"hop": 5, "between_forms": ["G", "J"], "atoms_that_move_A": [["Ag", 1.85], ["Si", 1.34]], "Si_at_the_top": {"height_A": 0.23, "neighbours_A": {"Ag": [2.58, 2.6, 2.66, 2.67, 2.67, 2.71, 2.78]}, "next_atom_beyond_those_A": 3.16, "Voronoi_volume_A3": 18.0, "Bader_charge_e": 0.14}, "top": "Its higher end, as no barrier was found between the two.", "top_over_its_two_ends_eV": {"r²SCAN": [0.23, 0.0]}, "top_over_the_lowest_form_eV": {"r²SCAN": 0.8}}, {"hop": 6, "between_forms": ["J", "E"], "atoms_that_move_A": [["Ag", 2.15], ["Si", 1.96]], "Si_at_the_top": {"height_A": 0.34, "neighbours_A": {"Ag": [2.54, 2.57, 2.59, 2.59, 2.68, 2.7, 2.81]}, "next_atom_beyond_those_A": 3.36, "Voronoi_volume_A3": 17.5, "Bader_charge_e": 0.18}, "top_over_its_two_ends_eV": {"r²SCAN": [0.02, 0.29]}, "top_over_the_lowest_form_eV": {"r²SCAN": 0.82}}, {"hop": 7, "between_forms": ["G", "I"], "atoms_that_move_A": [["Ag", 2.4], ["Ag", 2.21], ["Ag", 1.58], ["Ag", 0.86], ["Ag", 0.84]], "Ag_at_the_top": {"height_A": 0.02, "neighbours_A": {"Si": [2.57], "Ag": [2.8, 2.81, 2.81, 2.84, 2.92, 3.01]}, "next_atom_beyond_those_A": 3.38, "Voronoi_volume_A3": 20.7, "Bader_charge_e": -0.01}, "top_over_its_two_ends_eV": {"r²SCAN": [0.29, 0.25]}}], "lowest_route_along_[001]": {"highest_hop": 4, "migration_barrier_eV": {"r²SCAN": 0.7, "PBEsol": 0.88, "RPBE": 0.63}}, "lowest_route_along_[1-20]": {"highest_hop": 7}}, {"defect": "Si as an interstitial, or on a site beside an interstitial Ag atom", "searched": {"PET-MAD": {"starts": 258, "forms": 100, "paths": 917}, "r²SCAN": {"forms": 35, "paths": 23, "further_tops_looked_at": 58}}, "forms": [{"form": "A", "Si": {"height_A": 0.86, "neighbours_A": {"Ag": [2.45, 2.53, 2.59, 2.6, 2.61, 2.74, 2.75, 2.75, 2.77]}, "next_atom_beyond_those_A": 3.56, "Voronoi_volume_A3": 14.6, "from_the_nearest_Ag_site_A": 0.6, "Bader_charge_e": 0.19}, "Ag_atom_farthest_off_a_site": {"height_A": 0.58, "neighbours_A": {"Ag": [2.71, 2.72, 2.75, 2.78, 2.79, 2.89, 2.9, 3.0, 3.02, 3.15, 3.21, 3.22]}, "next_atom_beyond_those_A": 3.9, "Voronoi_volume_A3": 17.3, "from_the_nearest_Ag_site_A": 1.84}, "Si_to_that_A": 5.77, "host_atoms_well_off_their_sites": 5, "over_the_lowest_form_eV": {"r²SCAN": 0.0}}, {"form": "B", "Si": {"height_A": 0.85, "neighbours_A": {"Ag": [2.46, 2.52, 2.6, 2.6, 2.6, 2.73, 2.74, 2.76, 2.77]}, "next_atom_beyond_those_A": 3.56, "Voronoi_volume_A3": 14.6, "from_the_nearest_Ag_site_A": 2.02, "Bader_charge_e": 0.19}, "host_atoms_well_off_their_sites": 5, "over_the_lowest_form_eV": {"r²SCAN": 0.01}}, {"form": "C", "Si": {"height_A": 0.86, "neighbours_A": {"Ag": [2.53, 2.55, 2.57, 2.59, 2.61, 2.64, 2.68, 2.7, 2.72]}, "next_atom_beyond_those_A": 3.41, "Voronoi_volume_A3": 14.2, "from_the_nearest_Ag_site_A": 0.37, "Bader_charge_e": 0.19}, "Ag_atom_farthest_off_a_site": {"height_A": 0.97, "neighbours_A": {"Ag": [2.62, 2.67, 2.73, 2.74, 2.8, 2.81, 2.85, 2.87, 2.96, 2.99]}, "next_atom_beyond_those_A": 3.71, "Voronoi_volume_A3": 16.6, "from_the_nearest_Ag_site_A": 2.11}, "Si_to_that_A": 4.15, "host_atoms_well_off_their_sites": 3, "over_the_lowest_form_eV": {"r²SCAN": 0.04}}, {"form": "D", "Si": {"height_A": 0.98, "neighbours_A": {"Ag": [2.47, 2.51, 2.51, 2.64, 2.66, 2.66, 2.66, 2.69, 2.69]}, "next_atom_beyond_those_A": 3.46, "Voronoi_volume_A3": 14.0, "from_the_nearest_Ag_site_A": 0.9, "Bader_charge_e": 0.23}, "Ag_atom_farthest_off_a_site": {"height_A": 0.7, "neighbours_A": {"Si": [2.51], "Ag": [2.69, 2.72, 2.75, 2.79, 2.84, 2.9, 2.93, 3.0, 3.07, 3.09]}, "next_atom_beyond_those_A": 3.62, "Voronoi_volume_A3": 16.7, "from_the_nearest_Ag_site_A": 1.69}, "Si_to_that_A": 2.51, "host_atoms_well_off_their_sites": 3, "over_the_lowest_form_eV": {"r²SCAN": 0.04}}, {"form": "E", "Si": {"height_A": 0.9, "neighbours_A": {"Ag": [2.52, 2.52, 2.54, 2.61, 2.63, 2.64, 2.66, 2.71, 2.76]}, "next_atom_beyond_those_A": 3.61, "Voronoi_volume_A3": 14.2, "from_the_nearest_Ag_site_A": 2.02, "Bader_charge_e": 0.2}, "host_atoms_well_off_their_sites": 2, "over_the_lowest_form_eV": {"r²SCAN": 0.05}}, {"form": "F", "Si": {"height_A": 0.75, "neighbours_A": {"Ag": [2.48, 2.49, 2.52, 2.59, 2.62, 2.72, 2.79, 2.83, 2.86]}, "next_atom_beyond_those_A": 3.53, "Voronoi_volume_A3": 15.0, "from_the_nearest_Ag_site_A": 1.66, "Bader_charge_e": 0.24}, "host_atoms_well_off_their_sites": 1, "over_the_lowest_form_eV": {"r²SCAN": 0.2}}, {"form": "G", "Si": {"height_A": 2.12, "neighbours_A": {"Ag": [2.45, 2.45, 2.55, 2.56, 2.57, 2.62, 2.82, 2.83, 2.93]}, "next_atom_beyond_those_A": 3.28, "Voronoi_volume_A3": 14.8, "from_the_nearest_Ag_site_A": 1.03, "Bader_charge_e": 0.28}, "Ag_atom_farthest_off_a_site": {"height_A": 0.43, "neighbours_A": {"Ag": [2.79, 2.81, 2.81, 2.83, 2.85, 2.88, 2.9, 2.92, 2.97, 3.05, 3.11, 3.38]}, "next_atom_beyond_those_A": 3.71, "Voronoi_volume_A3": 17.8, "from_the_nearest_Ag_site_A": 1.6}, "Si_to_that_A": 4.63, "host_atoms_well_off_their_sites": 6, "over_the_lowest_form_eV": {"r²SCAN": 0.58}}], "lowest_form_over_the_lowest_state_of_Si_here_eV": {"r²SCAN": 0.09, "PBEsol": 0.16, "RPBE": 0.1}, "main_hops": [{"hop": 1, "between_forms": ["D", "F"], "atoms_that_move_A": [["Si", 3.47], ["Ag", 1.62], ["Ag", 1.29], ["Ag", 0.97], ["Ag"]], "Si_at_the_top": {"height_A": 0.25, "neighbours_A": {"Ag": [2.37, 2.51, 2.53, 2.54, 2.59, 2.59]}, "next_atom_beyond_those_A": 3.21, "Voronoi_volume_A3": 16.4, "Bader_charge_e": 0.33}, "top_over_its_two_ends_eV": {"r²SCAN": [0.6, 0.44]}, "top_over_the_lowest_form_eV": {"r²SCAN": 0.63}}, {"hop": 2, "between_forms": ["G", "E"], "atoms_that_move_A": [["Si", 2.57], ["Ag", 1.31], ["Ag", 0.82]], "Si_at_the_top": {"height_A": 1.56, "neighbours_A": {"Ag": [2.4, 2.41, 2.54, 2.55, 2.74, 2.75, 3.0]}, "next_atom_beyond_those_A": 3.18, "Voronoi_volume_A3": 16.7, "Bader_charge_e": 0.28}, "top_over_its_two_ends_eV": {"r²SCAN": [0.22, 0.76]}, "top_over_the_lowest_form_eV": {"r²SCAN": 0.81}}], "lowest_route_along_[001]": {"highest_hop": 2, "migration_barrier_eV": {"r²SCAN": 0.81, "PBEsol": 0.88, "RPBE": 0.71}}, "lowest_route_along_[1-20]": {"hops_in_a_repeat": 6, "repeat_A": {"[001]": 0.0, "[1-20]": 9.18}, "highest_hop": 1, "migration_barrier_eV": {"r²SCAN": 0.63, "PBEsol": 0.77, "RPBE": 0.55}}}], "result": {"in the perfect crystal": {"carried_in_r²SCAN_by": "Si in place of Ag, with one Ag vacancy", "activation_energy_eV": {"r²SCAN": 1.16, "PBEsol": 1.36, "RPBE": 0.97}}, "along [001]": {"carried_in_r²SCAN_by": "Si in place of Ag, with one Ag vacancy", "activation_energy_eV": {"r²SCAN": 0.73, "PBEsol": 0.88, "RPBE": 0.63}}, "along [1-20]": {"carried_in_r²SCAN_by": "Si as an interstitial, or on a site beside an interstitial Ag atom", "activation_energy_eV": {"r²SCAN": 0.72, "PBEsol": 0.92, "RPBE": 0.64}}, "segregation_energy_eV_negative_if_bound": {"r²SCAN": -0.55, "PBEsol": -0.69, "RPBE": -0.55}, "easiest_top_over_the_lowest_state_in_the_perfect_crystal_eV": {"r²SCAN": 0.17, "PBEsol": 0.2, "RPBE": 0.08}, "easiest_direction_less_the_perfect_crystal_eV": {"r²SCAN": -0.44, "PBEsol": -0.48, "RPBE": -0.34}, "agreement": "The methods agree on the sign. In r²SCAN, PBEsol and RPBE the activation energy is lower along the boundary. They span 0.14 eV, or 29% of the largest.", "with_the_segregation_energy_counted": {"about": "That difference plus the segregation energy is the change in the activation energy of the flux of Si, while it's dilute and in equilibrium with the perfect crystal. A strongly bound one soon fills its sites, and then gains less.", "easiest_direction_less_the_perfect_crystal_eV": {"r²SCAN": -0.99, "PBEsol": -1.17, "RPBE": -0.89}, "agreement": "The methods agree on the sign. In r²SCAN, PBEsol and RPBE that flux has a lower activation energy along the boundary. They span 0.28 eV, or 24% of the largest."}, "log10_rates": {"about": "The common logarithm of (kT/h) exp(−E/kT), per second, with that activation energy as E. The prefactor is assumed, and entropies and correlation are left out, so it may be off by a few powers of ten.", "at_100_C": {"easiest direction": {"r²SCAN": 3.2, "PBEsol": 1.0, "RPBE": 4.4, "spread": 3.4}, "perfect crystal": {"r²SCAN": -2.8, "PBEsol": -5.5, "RPBE": -0.2, "spread": 5.3}}, "at_400_C": {"easiest direction": {"r²SCAN": 7.8, "PBEsol": 6.6, "RPBE": 8.4, "spread": 1.8}, "perfect crystal": {"r²SCAN": 4.5, "PBEsol": 3.0, "RPBE": 5.9, "spread": 2.9}}}}, "structures": {"of": "Si as an interstitial, or on a site beside an interstitial Ag atom, at the boundary, relaxed in r²SCAN", "cell_A": [[8.2101, 0.0, 0.0], [0.0, 9.1792, 0.0], [0.0, 0.0, 27.2499]], "boundary_at_z_A": 13.62, "symbols": "Ag Ag Ag Ag Ag Ag Ag Ag Ag Ag Ag Ag Ag Ag Ag Ag Ag Ag Ag Ag Ag Ag Ag Ag Ag Ag Ag Ag Ag Ag Ag Ag Ag Ag Ag Ag Ag Ag Ag Ag Ag Ag Ag Ag Ag Ag Ag Ag Ag Ag Ag Ag Ag Ag Ag Ag Ag Ag Ag Ag Ag Ag Ag Ag Ag Ag Ag Ag Ag Ag Ag Ag Ag Ag Ag Ag Ag Ag Ag Ag Ag Ag Ag Ag Ag Ag Ag Ag Ag Ag Ag Ag Ag Ag Ag Ag Ag Ag Ag Ag Ag Ag Ag Ag Ag Ag Ag Ag Ag Ag Ag Ag Ag Ag Ag Ag Si", "lowest_form_A": [[0.47, 8.31, 0.43], [5.67, 8.31, 0.44], [3.07, 3.77, 0.56], [7.18, 5.92, 0.77], [3.08, 6.4, 1.29], [1.12, 1.72, 1.3], [5.04, 1.73, 1.3], [5.04, 6.32, 25.95], [1.12, 6.31, 25.95], [3.08, 1.81, 25.96], [7.18, 1.33, 26.48], [3.07, 8.36, 26.69], [5.67, 3.72, 26.81], [0.47, 3.72, 26.82], [3.08, 9.11, 2.17], [5.15, 4.6, 2.22], [1.0, 4.6, 2.23], [7.18, 0.18, 2.4], [0.97, 7.36, 3.04], [7.19, 2.85, 3.07], [5.19, 7.35, 3.04], [3.08, 2.76, 3.17], [7.18, 5.57, 3.98], [3.08, 5.55, 4.02], [1.07, 0.97, 4.07], [5.09, 0.98, 4.07], [5.14, 3.72, 4.97], [3.08, 8.31, 4.89], [1.02, 3.72, 4.97], [7.18, 8.32, 4.95], [1.03, 6.5, 5.8], [5.14, 6.5, 5.81], [7.2, 1.9, 5.88], [3.07, 1.9, 5.93], [3.07, 4.65, 6.78], [7.19, 4.65, 6.77], [1.03, 9.26, 6.8], [5.13, 9.28, 6.78], [5.14, 2.82, 7.72], [3.07, 7.48, 7.57], [1.02, 2.82, 7.78], [7.2, 7.47, 7.6], [1.02, 5.59, 8.51], [5.14, 5.56, 8.51], [7.22, 1.01, 8.68], [3.04, 1.01, 8.69], [3.04, 3.74, 9.61], [7.23, 3.74, 9.62], [5.13, 8.38, 9.48], [1.02, 8.4, 9.66], [5.13, 2.02, 10.41], [3.08, 6.57, 10.12], [1.03, 1.92, 10.78], [7.18, 6.57, 10.14], [1.03, 4.75, 11.34], [7.11, 0.03, 11.4], [3.15, 0.0, 11.4], [5.13, 4.8, 11.3], [3.09, 3.2, 12.72], [7.18, 3.2, 12.73], [5.14, 7.96, 13.17], [1.02, 8.09, 13.03], [3.06, -3.03, 12.68], [1.04, 5.17, 14.21], [7.2, 6.11, 12.7], [11.23, 0.66, 14.13], [5.13, 2.55, 14.99], [5.12, 5.23, 14.22], [1.03, 2.5, 14.86], [7.24, 0.67, 14.13], [7.21, 7.18, 15.17], [3.05, 7.17, 15.17], [5.13, -0.2, 15.98], [3.07, 4.34, 15.9], [7.19, 4.34, 15.9], [1.03, 8.99, 15.95], [7.2, 1.64, 16.83], [1.02, 6.22, 16.9], [3.06, 1.64, 16.84], [5.14, 6.23, 16.89], [1.03, 3.48, 17.72], [5.13, 3.49, 17.72], [7.19, 8.12, 17.82], [3.08, 8.11, 17.83], [3.08, 5.34, 18.66], [5.13, 0.78, 18.69], [7.18, 5.34, 18.68], [1.03, 0.77, 18.71], [7.19, 2.61, 19.56], [3.08, 2.61, 19.57], [1.02, 7.21, 19.61], [5.14, 7.21, 19.61], [5.13, 4.46, 20.46], [1.03, 4.46, 20.46], [7.18, -0.1, 20.53], [3.08, -0.1, 20.54], [3.08, 6.33, 21.37], [5.13, 1.74, 21.43], [7.19, 6.32, 21.43], [1.03, 1.74, 21.44], [7.19, 3.57, 22.25], [3.08, 3.56, 22.32], [1.01, 8.18, 22.33], [5.15, 8.18, 22.33], [5.08, 5.44, 23.18], [1.08, 5.44, 23.18], [3.08, 0.87, 23.26], [7.18, 0.89, 23.28], [3.08, 7.27, 24.09], [5.19, 2.7, 24.2], [7.18, 7.36, 24.22], [0.96, 2.7, 24.21], [7.18, 4.69, 24.81], [1.0, 9.15, 25.04], [5.16, 9.15, 25.04], [3.08, 4.48, 25.07], [5.12, 1.34, 12.77]], "top_of_the_easiest_route_A": [[0.47, 8.31, 0.43], [5.67, 8.31, 0.44], [3.07, 3.77, 0.56], [7.18, 5.92, 0.77], [3.08, 6.4, 1.29], [1.12, 1.72, 1.3], [5.04, 1.73, 1.3], [5.04, 6.32, 25.95], [1.12, 6.31, 25.95], [3.08, 1.81, 25.96], [7.18, 1.33, 26.48], [3.07, 8.36, 26.69], [5.67, 3.72, 26.81], [0.47, 3.72, 26.82], [3.08, 9.09, 2.18], [5.15, 4.6, 2.21], [1.0, 4.61, 2.21], [7.18, 0.14, 2.43], [0.97, 7.34, 3.06], [7.18, 2.84, 3.0], [5.19, 7.34, 3.07], [3.08, 2.75, 3.15], [7.18, 5.54, 3.98], [3.08, 5.54, 4.02], [1.08, 0.93, 4.06], [5.08, 0.93, 4.06], [5.14, 3.71, 4.92], [3.08, 8.25, 4.93], [1.02, 3.71, 4.93], [7.19, 8.26, 5.01], [1.02, 6.44, 5.86], [5.14, 6.44, 5.86], [7.18, 1.87, 5.77], [3.08, 1.87, 5.87], [3.08, 4.62, 6.77], [7.18, 4.62, 6.77], [1.04, 9.19, 6.76], [5.12, 9.19, 6.76], [5.13, 2.8, 7.65], [3.08, 7.34, 7.67], [1.03, 2.8, 7.65], [7.18, 7.37, 7.75], [1.0, 5.52, 8.62], [5.15, 5.52, 8.62], [7.18, 0.99, 8.46], [3.08, 0.95, 8.57], [3.08, 3.72, 9.53], [7.18, 3.69, 9.55], [5.07, 8.28, 9.49], [1.08, 8.28, 9.49], [5.13, 1.91, 10.35], [3.08, 6.46, 10.41], [1.03, 1.91, 10.35], [7.18, 6.42, 10.54], [0.97, 4.57, 11.36], [7.18, 0.03, 11.0], [3.08, 0.09, 11.36], [5.19, 4.57, 11.36], [3.08, 2.75, 12.32], [7.18, 3.28, 12.92], [5.02, 7.42, 12.31], [1.13, 7.43, 12.32], [5.47, 1.02, 12.96], [3.08, 5.41, 12.97], [8.82, 5.33, 14.09], [0.68, 1.02, 12.95], [3.08, 0.76, 14.24], [5.54, 5.33, 14.1], [1.05, 2.73, 15.02], [5.1, 2.73, 15.03], [7.18, 7.13, 15.38], [3.07, 7.27, 14.96], [5.21, -0.1, 15.82], [3.08, 4.54, 15.79], [7.18, 4.38, 16.1], [0.94, 9.09, 15.82], [7.18, 1.69, 16.8], [1.11, 6.31, 16.88], [3.08, 1.75, 16.83], [5.05, 6.31, 16.88], [1.08, 3.56, 17.76], [5.08, 3.57, 17.76], [7.18, 8.21, 17.87], [3.08, 8.2, 17.7], [3.08, 5.42, 18.68], [5.12, 0.83, 18.65], [7.18, 5.45, 18.7], [1.03, 0.83, 18.65], [7.18, 2.68, 19.53], [3.08, 2.66, 19.6], [1.04, 7.28, 19.6], [5.12, 7.28, 19.6], [5.13, 4.52, 20.48], [1.03, 4.52, 20.48], [7.18, -0.04, 20.53], [3.08, -0.06, 20.49], [3.08, 6.38, 21.38], [5.13, 1.79, 21.42], [7.18, 6.39, 21.44], [1.02, 1.79, 21.41], [7.19, 3.61, 22.25], [3.08, 3.6, 22.32], [1.02, 8.23, 22.32], [5.14, 8.23, 22.33], [5.08, 5.48, 23.19], [1.07, 5.48, 23.18], [3.08, 0.9, 23.24], [7.18, 0.92, 23.29], [3.08, 7.3, 24.1], [5.19, 2.72, 24.19], [7.18, 7.39, 24.22], [0.97, 2.72, 24.2], [7.18, 4.71, 24.82], [1.0, 9.17, 25.04], [5.15, 9.17, 25.04], [3.08, 4.49, 25.07], [7.18, -0.79, 13.37]]}, "notes_on_the_results": {"doubts": ["For Si in place of Ag, with one Ag vacancy, at the boundary: its highest hop along [1-20] moves 5 atoms at once, by 7.9 Å in all, in a cell only 8.2 Å wide, so its barrier may depend on that width.", "For Si as an interstitial, or on a site beside an interstitial Ag atom, at the boundary: its highest hop along [1-20] moves 5 atoms at once, by 8.2 Å in all, in a cell only 8.2 Å wide, so its barrier may depend on that width."]}, "run_times": ["search for forms and paths on the learned potential PET-MAD, 37 runs (107 to 117 atoms): 2 to 1,472 s each on 8 vCPUs (AMD EPYC, Intel Xeon).", "search for forms and paths on the learned potential PET-MAD, 2 runs (115 to 117 atoms): 3,799 to 4,073 s each on 16 vCPUs (Intel Xeon).", "force constants on the learned potential PET-MAD, from which DFT's optimiser starts, 46 runs (115 to 117 atoms): 30 to 231 s each on 8 vCPUs (AMD EPYC, Intel Xeon).", "r²SCAN relaxations of forms, paths and saddles in the DFT code, 58 runs (115 to 117 atoms): 9 to 201 s each on one H100.", "r²SCAN single point, with a search for lower electronic states, in the DFT code, 36 runs (107 to 117 atoms): 31 to 51 s each on one H100.", "PBEsol stresses of the perfect crystal, for its lattice, in the DFT code (1 atoms): 7 s on 16 vCPUs (AMD EPYC).", "PBEsol single point, with a search for lower electronic states, in the DFT code, 18 runs (107 to 117 atoms): 18 to 37 s each on one H100.", "RPBE stresses of the perfect crystal, for its lattice, in the DFT code (1 atoms): 5 s on 16 vCPUs (AMD EPYC).", "RPBE single point, with a search for lower electronic states, in the DFT code, 18 runs (107 to 117 atoms): 13 to 32 s each on one H100.", "r²SCAN single point, with a search for lower electronic states, in the DFT code, 2 runs (108 to 116 atoms): 186 to 473 s each on 16 vCPUs (AMD EPYC).", "PBEsol single point, with a search for lower electronic states, in the DFT code, 2 runs (108 to 116 atoms): 62 to 226 s each on 16 vCPUs (AMD EPYC).", "RPBE single point, with a search for lower electronic states, in the DFT code, 2 runs (108 to 116 atoms): 65 to 240 s each on 16 vCPUs (AMD EPYC).", "r²SCAN relaxations of forms, paths and saddles in the DFT code, 12 runs (107 to 109 atoms): 116 to 846 s each on 8 vCPUs (AMD EPYC 9755)."]}